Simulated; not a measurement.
{"formula": "ZnS", "space_group": "F-43m", "property": "a dopant's or impurity's charge states, levels and formation energy", "of": {"defect": "Ru on Zn's site"}, "series": ["Guests on Zn's site in ZnS (F-43m)", "Ru on Zn's site in different crystals"], "results": {"r²SCAN": {"method": {"name": "r²SCAN supercell at one k-point, searched from several starting structures in PBEsol, corrected for its size, and set against HSE06's band edges, with the energies of the states that are stable or nearly so from a larger supercell of 128 atoms", "program": "VASP 6.6.1 for the supercells and the alignment of the band edges, and our DFT code for the host's permittivities, gap in HSE06 and competing phases, with our own scripts for the search, the relaxations and the size correction", "known_error": "As it's run here, against 33 measured levels of 4d and 5d metals on a site (21 in Si or Ge), this method was 0.18 eV off on average, or 14% of the gap (35% at worst), and mostly too high, where guessing mid-gap is 26% off. Any that it didn't find in the gap (5) count as at its edge. That passed our mark. The tests of the method as it's run here weren't blind: the calculation, and our rules for which values count, were refined after results on those cases had been seen, though nothing was fitted to them. Formation energies were checked only for 8 interstitial 3d metals in Si, and were 0.43 eV (16%) from measured ones on average, and mostly too low.", "formation_energies": "They are VASP's, all lowered by 0.03 eV, which is our DFT code's difference from it on single points at a charge of 0, each with its own elements. That is because VASP's PAW files here are lighter."}, "values": {"host_band_gap_in_HSE06_eV": 3.38, "stable_charges": [2, 1, 0, -1], "transition_levels": [{"charges": "+2/+1", "above_valence_band_eV": 0.69, "below_conduction_band_eV": 2.69}, {"charges": "+1/0", "above_valence_band_eV": 1.47, "below_conduction_band_eV": 1.91}, {"charges": "0/-1", "above_valence_band_eV": 2.2, "below_conduction_band_eV": 1.17}], "formation_energy_with_fermi_level_at_valence_band_top_eV": {"+2": 0.34, "+1": 1.02, "0": 2.49, "-1": 4.69, "-2": 8.56}, "formation_energy_with_fermi_level_in_mid_gap_eV": 2.49, "growth_for_these_energies": {"favours_the_defect": "most", "chemical_potentials_from_elements_at_0_K_eV": {"Ru": 0.0, "Zn": -0.91}, "in_equilibrium_with": ["elemental Ru", "solid RuS₂ from the Materials Project"]}, "unpaired_electrons": {"+2": 0, "+1": 1, "0": null, "-1": 3}, "capture_of_a_carrier": {"charge_before": 1, "captures": "electron", "zero_phonon_line_eV": 1.91, "relaxation_energy_eV": 0.36, "mean_phonon_energy_meV": 29, "huang_rhys_factor": 12.5, "classical_barrier_to_nonradiative_capture_eV": 1.67, "emission_peak_if_radiative_eV": 1.55, "emission_width_at_300_K_eV": 0.34}}, "bader_charges": {"method": "Bader's partition of r²SCAN's density in our DFT code, on VASP's structures and spins, in units of e. They are usually much smaller than formal charges.", "by_the_cell's_charge": {"+2": {"guest": 0.85, "atom_that_it_replaces": 0.97, "nearest_neighbours": [{"element": "S", "count": 4, "mean_charge": -0.71, "in_the_perfect_crystal": -0.97}]}, "+1": {"guest": 0.78, "atom_that_it_replaces": 0.97, "nearest_neighbours": [{"element": "S", "count": 4, "mean_charge": -0.8, "in_the_perfect_crystal": -0.97}]}, "0": {"guest": 0.66, "atom_that_it_replaces": 0.97, "nearest_neighbours": [{"element": "S", "count": 4, "mean_charge": -0.89, "in_the_perfect_crystal": -0.97}]}, "−1": {"guest": 0.49, "atom_that_it_replaces": 0.97, "nearest_neighbours": [{"element": "S", "count": 4, "mean_charge": -0.96, "in_the_perfect_crystal": -0.97}]}}}, "second_code": {"method": "Our DFT code repeated the stable states in r²SCAN as single points on VASP's structures and spins, with its own PAW files and its own energies of the elements. It then searched each for a lower electronic state, with the spin free and the atoms held. The structures, the band edges, any change in a larger supercell and any hydrogen-like estimate are taken from the first calculation, so those aren't checked.", "levels_above_valence_band": {"(+2/+1)": {"VASP_eV": 0.69, "dft_eV": 0.69, "difference_as_percent_of_the_gap": 0.0}, "(+1/0)": {"VASP_eV": 1.47, "dft_eV": 1.46, "difference_as_percent_of_the_gap": -0.2}, "(0/−1)": {"VASP_eV": 2.2, "dft_eV": 2.19, "difference_as_percent_of_the_gap": -0.4}}, "formation_energy_from_the_elements_in_mid_gap": {"VASP_eV": 3.43, "dft_eV": 3.4, "difference_as_percent": -0.8}, "search_by_charge": {"+2": "It found no state more than 0.05 eV lower.", "+1": "It found no state more than 0.05 eV lower.", "0": "It found no state more than 0.05 eV lower.", "−1": "It found no state more than 0.05 eV lower."}}, "g0w0": {"method": "Our DFT code ran G₀W₀ from r²SCAN, without spin–orbit coupling, on the host's own cell, with a k-mesh of 4×4×4, and on the defect's closed shells, with the supercell's 54 sites and one k-point. A closed shell's quasiparticle gives the level with the atoms held, and our own code corrects that for the cell's size, taking its charge as a point. VASP's energy of the relaxation that follows is added where an electron leaves, and subtracted where one arrives. A level that takes several electrons at once is the mean of its steps. These levels weren't converged in the cell's size or checked against measurements, and a d or f level can depend strongly on the functional from which G₀W₀ starts.", "host's_gap_eV": 3.76, "levels": {"(+2/+1)": {"r²SCAN's_level_as_percent_of_HSE06's_gap": 20, "G₀W₀'s_level_above_its_valence_band_eV": 0.89, "as_percent_of_its_gap": 24, "steps": [{"from_charge": 2, "to_charge": 1, "G₀W₀'s_level_with_the_atoms_held_eV": 1.25, "r²SCAN's_relaxation_energy_eV": 0.4, "change_in_a_larger_supercell_eV": 0.04}]}}}}, "HSE06": {"method": {"name": "HSE06 supercell at one k-point, with the atoms relaxed from where r²SCAN left them after a search in PBEsol, and also from where the other hybrid did, and corrected for its size, with r²SCAN's changes of energy in a larger supercell of 128 atoms", "program": "Our DFT code, after the semilocal runs in VASP 6.6.1, with our own scripts for the search, the relaxations and the size correction", "known_error": "As it's run here, against 33 measured levels of 4d and 5d metals on a site (21 in Si or Ge), this method was 0.12 eV off on average, or 10% of the gap (32% at worst), and mostly too high, where guessing mid-gap is 26% off. Any that it didn't find in the gap (6) count as at its edge. That passed our mark. The tests of the method as it's run here weren't blind: the calculation, and our rules for which values count, were refined after results on those cases had been seen, though nothing was fitted to them."}, "values": {"host_band_gap_eV": 3.38, "stable_charges": [2, 1, 0, -1], "transition_levels": [{"charges": "+2/+1", "above_valence_band_eV": 0.51, "below_conduction_band_eV": 2.87}, {"charges": "+1/0", "above_valence_band_eV": 1.31, "below_conduction_band_eV": 2.07}, {"charges": "0/-1", "above_valence_band_eV": 2.15, "below_conduction_band_eV": 1.22}], "capture_of_a_carrier": {"charge_before": 1, "captures": "electron", "zero_phonon_line_eV": 2.07, "relaxation_energy_eV": 0.44, "mean_phonon_energy_meV": 34, "huang_rhys_factor": 13.0, "classical_barrier_to_nonradiative_capture_eV": 1.53, "emission_peak_if_radiative_eV": 1.63, "emission_width_at_300_K_eV": 0.38}}}, "DD-RSH-CAM": {"method": {"name": "DD-RSH-CAM supercell at one k-point, with the atoms relaxed from where r²SCAN left them after a search in PBEsol, and also from where the other hybrid did, and corrected for its size, with r²SCAN's changes of energy in a larger supercell of 128 atoms", "program": "Our DFT code, after the semilocal runs in VASP 6.6.1, with our own scripts for the search, the relaxations and the size correction", "known_error": "As it's run here, against 31 measured levels of 4d and 5d metals on a site (21 in Si or Ge), this method was 0.17 eV off on average, or 13% of the gap (32% at worst), and mostly too high, where guessing mid-gap is 25% off. Any that it didn't find in the gap (6) count as at its edge. That passed our mark. It gave no value for 2 more. The tests of the method as it's run here weren't blind: the calculation, and our rules for which values count, were refined after results on those cases had been seen, though nothing was fitted to them."}, "values": {"host_band_gap_eV": 4.09, "stable_charges": [2, 1, 0, -1], "transition_levels": [{"charges": "+2/+1", "above_valence_band_eV": 0.75, "below_conduction_band_eV": 3.34}, {"charges": "+1/0", "above_valence_band_eV": 1.33, "below_conduction_band_eV": 2.77}, {"charges": "0/-1", "above_valence_band_eV": 2.73, "below_conduction_band_eV": 1.37}], "capture_of_a_carrier": {"charge_before": -1, "captures": "hole", "zero_phonon_line_eV": 2.73, "relaxation_energy_eV": 0.26, "mean_phonon_energy_meV": 28, "huang_rhys_factor": 9.0, "classical_barrier_to_nonradiative_capture_eV": 5.94, "emission_peak_if_radiative_eV": 2.47, "emission_width_at_300_K_eV": 0.28}}}}, "agreement": "The functionals r²SCAN, HSE06 and DD-RSH-CAM agree that this defect can turn positive (a donor level) or negative (an acceptor level), and that it is stable at a charge of +2, +1, 0 and −1. A level counts here however deep it is, and needn't dope the crystal. Of the levels that can be compared, (+1/0) differs most: r²SCAN, HSE06 and DD-RSH-CAM put it 43%, 39% and 33% of the way up their gaps, and differ by 10% of the gap. These results aren't independent: the hybrids start from r²SCAN's structures and spins, or from each other's, and try no other charge, and r²SCAN takes HSE06's band edges. At a charge of 0 their spins differ, with a net moment of 2 μB in r²SCAN, 2 μB in HSE06 and 4 μB in DD-RSH-CAM.", "formation_energy_from_the_elements_in_mid_gap": {"about": "The guest comes from its element at 0 K, and any atom that it replaces returns to its own, so no compound limits their chemical potentials. The Fermi level is in the middle of HSE06's gap, and each method has its own lowest charge there. The elements have r²SCAN's structures and magnetic orders in each method, but for weak moments and moves worth under 0.05 eV, and any change that r²SCAN found in a larger supercell is added in each. Unless it's noted otherwise, the r²SCAN and rev-vdW-DF2 values are VASP's, shifted by our DFT code's difference from it on single points in r²SCAN. The HSE06 value comes from the same code and supercells as its levels, with no dispersion forces. The rev-vdW-DF2 value comes from single points in VASP on r²SCAN's structures and spins, at each charge within 0.5 eV of the lowest in r²SCAN. HSE06's and rev-vdW-DF2's formation energies haven't been checked against measurements. HSE06's value rests on elemental Ru, and a hybrid is poorly suited to a metal with partly filled d bands.", "r²SCAN": {"program": "VASP, shifted towards our DFT code", "charge": 0, "energy_eV": 3.4}, "HSE06": {"program": "our DFT code", "charge": 0, "energy_eV": 3.0, "by_charge_with_fermi_level_at_valence_band_top_eV": {"+2": 1.18, "+1": 1.69, "0": 3.0, "−1": 5.15}}, "rev-vdW-DF2": {"program": "VASP, shifted towards our DFT code", "charge": 0, "energy_eV": 3.64}, "agreement": {"on_the_sign": "they agree", "spread_eV": 0.64, "spread_as_percent_of_the_mean_size": 19}}, "explaining_quantities": {"about": "These are for the first supercell, and the charges that came out stable, except those whose energy is only an estimate. Each functional relaxes from the last one's structure, and stops once it's predicted to gain under 8 meV more (16 in r²SCAN, after its first step), so distances may be a few hundredths of an Å off its own minimum, or still the last one's. One k-point can split bonds that should be equal, by as much as 6% for a soft centre in a narrow gap, and so a splitting of that size doesn't show a real distortion. A guest's move off its site may be false too. Orbitals are Kohn–Sham ones at the supercell's one k-point, which misses the band edges, and count from that functional's own valence-band top with no correction for the cell's charge, so they aren't transition levels. The nearest atoms needn't all be bonded.", "host_band_edges_on_r²SCAN's_structure_with_the_mean_potentials_aligned": {"r²SCAN": {"valence_band_top_eV": 0.0, "conduction_band_bottom_eV": 2.7}, "HSE06": {"valence_band_top_eV": -0.45, "conduction_band_bottom_eV": 2.92}}, "host_static_permittivity_in_r²SCAN_principal_values": [8.5, 8.5, 8.5], "r²SCAN": {"moments_and_shares": "within VASP's atomic spheres", "nearest_atoms_of_the_replaced_atom_Å": {"S": [2.33, 2.33, 2.34, 2.34]}, "by_charge": {"+2": {"nearest_atoms_Å": {"S": [2.26, 2.26, 2.26, 2.26]}, "guest_off_its_site_Å": 0.05, "largest_move_of_a_host_atom_Å": 0.1, "the_cell's_moment_μB": 0, "highest_filled_orbital": {"eV": -0.19, "percent_on_the_guest": 13}, "lowest_empty_orbital": {"eV": 0.92, "percent_on_the_guest": 64}}, "+1": {"nearest_atoms_Å": {"S": [2.3, 2.3, 2.32, 2.33]}, "guest_off_its_site_Å": 0.09, "largest_move_of_a_host_atom_Å": 0.12, "the_cell's_moment_μB": 1, "moment_on_the_guest_μB": 0.69, "highest_filled_orbital": {"eV": 0.5, "percent_on_the_guest": 60}, "lowest_empty_orbital": {"eV": 1.29, "percent_on_the_guest": 65}}, "0": {"is_settled": false, "nearest_atoms_Å": {"S": [2.32, 2.32, 2.4, 2.4]}, "guest_off_its_site_Å": 0.01, "largest_move_of_a_host_atom_Å": 0.08, "the_cell's_moment_μB": 2, "moment_on_the_guest_μB": 1.46, "highest_filled_orbital": {"eV": 1.11, "percent_on_the_guest": 64}, "lowest_empty_orbital": {"eV": 1.63, "percent_on_the_guest": 65}}, "-1": {"nearest_atoms_Å": {"S": [2.4, 2.41, 2.41, 2.41]}, "guest_off_its_site_Å": 0.01, "largest_move_of_a_host_atom_Å": 0.08, "the_cell's_moment_μB": 3, "moment_on_the_guest_μB": 2.2, "highest_filled_orbital": {"eV": 1.79, "percent_on_the_guest": 87}, "lowest_empty_orbital": {"eV": 3.29, "percent_on_the_guest": 75}}}}, "HSE06": {"moments_and_shares": "Hirshfeld's and Voronoi's, in our DFT code", "nearest_atoms_of_the_replaced_atom_Å": {"S": [2.33, 2.33, 2.34, 2.34]}, "by_charge": {"+2": {"nearest_atoms_Å": {"S": [2.24, 2.24, 2.23, 2.24]}, "guest_off_its_site_Å": 0.05, "largest_move_of_a_host_atom_Å": 0.13, "the_cell's_moment_μB": 0, "highest_filled_orbital": {"eV": -0.24, "percent_on_the_guest": 3}, "lowest_empty_orbital": {"eV": 1.7, "percent_on_the_guest": 46}}, "+1": {"nearest_atoms_Å": {"S": [2.27, 2.27, 2.29, 2.31]}, "guest_off_its_site_Å": 0.1, "largest_move_of_a_host_atom_Å": 0.13, "the_cell's_moment_μB": 1, "moment_on_the_guest_μB": 0.69, "highest_filled_orbital": {"eV": 0.36, "percent_on_the_guest": 39}, "lowest_empty_orbital": {"eV": 2.1, "percent_on_the_guest": 49}}, "0": {"nearest_atoms_Å": {"S": [2.3, 2.3, 2.38, 2.38]}, "guest_off_its_site_Å": 0.02, "largest_move_of_a_host_atom_Å": 0.09, "the_cell's_moment_μB": 2, "moment_on_the_guest_μB": 1.47, "highest_filled_orbital": {"eV": 0.96, "percent_on_the_guest": 44}, "lowest_empty_orbital": {"eV": 2.54, "percent_on_the_guest": 53}}, "-1": {"nearest_atoms_Å": {"S": [2.39, 2.39, 2.39, 2.39]}, "guest_off_its_site_Å": 0.01, "largest_move_of_a_host_atom_Å": 0.06, "the_cell's_moment_μB": 3, "moment_on_the_guest_μB": 2.25, "highest_filled_orbital": {"eV": 1.64, "percent_on_the_guest": 50}, "lowest_empty_orbital": {"eV": 4.25, "percent_on_the_guest": 36}}}}, "DD-RSH-CAM": {"moments_and_shares": "Hirshfeld's and Voronoi's, in our DFT code", "nearest_atoms_of_the_replaced_atom_Å": {"S": [2.33, 2.33, 2.34, 2.34]}, "by_charge": {"+2": {"nearest_atoms_Å": {"S": [2.23, 2.23, 2.23, 2.23]}, "guest_off_its_site_Å": 0.05, "largest_move_of_a_host_atom_Å": 0.13, "the_cell's_moment_μB": 0, "highest_filled_orbital": {"eV": -0.24, "percent_on_the_guest": 2}, "lowest_empty_orbital": {"eV": 2.39, "percent_on_the_guest": 46}}, "+1": {"nearest_atoms_Å": {"S": [2.27, 2.27, 2.29, 2.31]}, "guest_off_its_site_Å": 0.12, "largest_move_of_a_host_atom_Å": 0.14, "the_cell's_moment_μB": 1, "moment_on_the_guest_μB": 0.75, "highest_filled_orbital": {"eV": 0.2, "percent_on_the_guest": 33}, "lowest_empty_orbital": {"eV": 2.83, "percent_on_the_guest": 49}}, "0": {"nearest_atoms_Å": {"S": [2.41, 2.41, 2.42, 2.42]}, "guest_off_its_site_Å": 0.02, "largest_move_of_a_host_atom_Å": 0.08, "the_cell's_moment_μB": 4, "moment_on_the_guest_μB": 3.12, "highest_filled_orbital": {"eV": 0.43, "percent_on_the_guest": 24}, "lowest_empty_orbital": {"eV": 3.59, "percent_on_the_guest": 72}}, "-1": {"nearest_atoms_Å": {"S": [2.4, 2.4, 2.4, 2.4]}, "guest_off_its_site_Å": 0.01, "largest_move_of_a_host_atom_Å": 0.07, "the_cell's_moment_μB": 3, "moment_on_the_guest_μB": 2.36, "highest_filled_orbital": {"eV": 1.6, "percent_on_the_guest": 73}, "lowest_empty_orbital": {"eV": 5.12, "percent_on_the_guest": 7}}}}}, "structure": {"host": {"relaxed_in": "r²SCAN", "relaxed_by": "our DFT code", "cell": {"a": 5.39}, "sites": [["Zn", "4a", 0, 0, 0], ["S", "4c", 0.25, 0.25, 0.25]], "starting_structure": "a measured one from the Crystallography Open Database"}, "defect_in_r²SCAN": {"supercell_vectors_Å": [[-8.085, 0.0, 8.085], [0.0, 8.085, 8.085], [-8.085, 8.085, 0.0]], "the_16_nearest_atoms_from_the_guest_by_charge_Å": {"+2": [["S", 1.29, 1.34, 1.29], ["S", -1.29, 1.34, -1.29], ["S", -1.33, -1.28, 1.32], ["S", 1.32, -1.28, -1.32], ["Zn", 2.74, -2.69, 0.05], ["Zn", -2.75, -2.69, -0.06], ["Zn", 0.05, -2.7, 2.74], ["Zn", -0.06, -2.69, -2.75], ["Zn", 2.74, -0.01, 2.74], ["Zn", -2.74, 0.11, 2.73], ["Zn", 2.74, 0.11, -2.75], ["Zn", -2.75, -0.01, -2.74], ["Zn", -0.07, 2.78, 2.73], ["Zn", 2.73, 2.78, -0.07], ["Zn", -2.73, 2.78, 0.07], ["Zn", 0.07, 2.78, -2.73]], "+1": [["S", 1.31, -1.38, -1.29], ["S", -1.29, -1.38, 1.3], ["S", 1.41, 1.19, 1.41], ["S", -1.41, 1.21, -1.42], ["Zn", -0.01, 2.61, 2.73], ["Zn", 2.72, 2.61, -0.01], ["Zn", -2.73, 2.61, 0.0], ["Zn", 0.01, 2.62, -2.73], ["Zn", -2.7, -0.04, 2.71], ["Zn", 2.71, -0.04, -2.71], ["Zn", -2.71, -2.78, -0.03], ["Zn", -0.03, -2.78, -2.71], ["Zn", 0.04, -2.78, 2.71], ["Zn", 2.71, -2.78, 0.04], ["Zn", -2.76, -0.15, -2.76], ["Zn", 2.77, -0.15, 2.77]], "0, not settled": [["S", -1.31, -1.41, 1.31], ["S", 1.3, -1.41, -1.31], ["S", 1.37, 1.39, 1.39], ["S", -1.38, 1.39, -1.39], ["Zn", 2.66, -0.02, -2.67], ["Zn", -2.67, -0.02, 2.67], ["Zn", 2.69, 0.01, 2.7], ["Zn", -2.7, 0.01, -2.7], ["Zn", 2.69, -2.72, 0.03], ["Zn", 2.7, 2.72, 0.0], ["Zn", 0.02, -2.72, 2.7], ["Zn", -2.7, -2.72, -0.03], ["Zn", -0.04, -2.72, -2.7], ["Zn", -2.72, 2.72, -0.01], ["Zn", -0.01, 2.72, 2.71], ["Zn", -0.01, 2.72, -2.71]], "-1": [["S", -1.39, 1.38, -1.4], ["S", 1.4, 1.37, 1.4], ["S", -1.38, -1.4, 1.39], ["S", 1.39, -1.4, -1.38], ["Zn", -2.69, 2.68, -0.02], ["Zn", 2.69, 2.68, 0.02], ["Zn", -2.68, -0.03, 2.69], ["Zn", 2.69, -0.03, -2.68], ["Zn", -0.02, 2.68, -2.69], ["Zn", 0.02, 2.68, 2.69], ["Zn", -2.68, -2.7, 0.02], ["Zn", 0.02, -2.7, -2.68], ["Zn", -2.69, 0.01, -2.69], ["Zn", 2.69, -2.7, -0.02], ["Zn", -0.02, -2.7, 2.69], ["Zn", 2.7, 0.01, 2.69]]}}}, "notes": {"on all the methods": ["Charges from +2 to −4 were calculated, in a supercell of 54 atoms whose images lie 11.4 Å apart. There, at one mean-value k-point, away from Γ, VASP relaxed 67 defect structures with PBEsol, and then, with r²SCAN, the best at each charge that the defect held. A relaxation stops, often at its first step in the second functional, once it is predicted to gain under 4 meV more in the first or 8 meV in the second (16 after its first step), and that gain is counted. One that runs out of steps may have up to 50 meV left. The size correction (after Kumagai and Oba) uses a static permittivity of 8.5. Of the structures in PBEsol, 28 began from random distortions, at charges of +2, +1, 0, −1 and −2. Where PBEsol left other forms near the best there, the lowest few were relaxed in r²SCAN too. Last, seven in PBEsol began from the best structure of a nearby charge. That stage found no clearly lower state that is counted.", "An electron that might trap itself beside it wasn't sought.", "Only the nearest neighbours are listed, so longer bonds may be left out.", "Every value leaves out spin–orbit coupling, which in r²SCAN narrows the host's gap by 0.02 eV (1%).", "The host was relaxed with its symmetry kept. On a coarser k-mesh that both codes took, VASP's gap with the supercell's PAW files differs from our DFT code's in HSE06 by −0.023 eV (−0.7%), and in DD-RSH-CAM by −0.018 eV (−0.4%).", "DD-RSH-CAM's share of exact exchange comes from the electronic permittivity in r²SCAN, and wasn't made self-consistent. Fitted to the screening in the random-phase approximation on r²SCAN's bands, its inverse range is 1.30 Å⁻¹.", "The search can still miss a lower structure. In 91 settled defects of a random sample, twelve further random starting structures at each charge that they held lowered the least energy at some Fermi level by over 0.1 eV in 11, in r²SCAN's first supercell. The median of those falls was 0.4 eV (17% of the gap), and the largest 1.9 eV. Counting unstable charges too, 27 of 424 states fell by over 0.1 eV. This record's values include no such further random structures.", "To scale any error here, 0.1 eV is 3% of this crystal's gap in HSE06. The tests and other runs of ours that the methods' notes cite mostly used earlier builds of the programs."], "on r²SCAN": ["Aligned by the mean electrostatic potential, HSE06's valence-band top lies 0.45 eV below r²SCAN's, and its conduction-band bottom 0.22 eV above r²SCAN's, whose gap is 2.70 eV with the supercell's settings. Unless it is said below, a deep level stays put while those edges move, so its depth changes by that edge's shift.", "With r²SCAN, VASP also relaxed the states that are stable or nearly so in a larger supercell, of 128 atoms whose images lie 15.2 Å apart, and corrected them likewise. That changed their energies by +0.04 eV at +2, +0.08 eV at +1, +0.08 eV at 0 and −0.01 eV at −1. The results include those changes, while the structures and the relaxation that follows a capture are the first cell's. Any other charge takes the change of the nearest one that was repeated. Counting from the valence-band top, the first cell alone gave (+2/+1) at 0.65 eV; (+1/0) at 1.47 eV; (0/−1) at 2.29 eV.", "At a charge of 0, with two unpaired electrons and 86% of the atoms' spin on one Ru, it has 4 S at 2.32 to 2.40 Å, where Zn had 4 S at 2.33 Å. At a charge of −1, with three unpaired electrons and 88% of the atoms' spin on one Ru, it has 4 S at 2.41 Å, where Zn had 4 S at 2.33 Å. At a charge of +1, with one unpaired electron and 83% of the atoms' spin on one Ru, it has 4 S at 2.30 to 2.33 Å, where Zn had 4 S at 2.33 Å. At a charge of +2, it has 4 S at 2.26 Å, where Zn had 4 S at 2.33 Å.", "At a charge of +1 the defect can capture an electron from the conduction-band bottom, which frees 1.91 eV. The atoms then move, by 2.6 amu^½ Å in mass-weighted distance, and give 0.36 eV to phonons, so the emission peaks at 1.55 eV. Of that relaxation, 0.12 eV is the correction for the cell's size, mostly for the ions' polarisation beyond it. The motion and its forces are only those within the cell. By the forces that set off that motion, the phonons' mean energy is 29 meV, and so the Huang–Rhys factor is 13. That makes the band 0.24 eV wide at half its height in the cold, and 0.34 eV at 300 K. The two states' parabolas cross 1.7 eV up, which is the classical barrier to capture without light. Any error in HSE06's gap passes into these energies. Stiff modes rule the phonons' mean energy, so the Huang–Rhys factor is a lower bound. This isn't the light of a transition within Ru's own d or f shells, which wasn't calculated. In our tests of an earlier version of this method in GaN, emission peaks were 0.15 to 0.9 eV too low, or 4 to 26% of its gap.", "Where Ru has a partly filled d or f shell, its levels are less sure, since r²SCAN misplaces such a shell. The spin isn't settled, since in the first supercell, with four unpaired electrons the charge of 0 lies only about 0.08 eV higher than with two.", "With the Fermi level at the valence-band top, the formation energy is 12.48 eV at a charge of −3 and 16.81 eV at −4. By these runs those charges are never stable, and in a larger cell the defect may not keep them.", "HSE06 often makes so wide a gap too narrow, by a few tenths of an eV or, in the widest, by over 2 eV, so levels may lie further from one edge or both than is given, and one just inside the true gap may be missed. The edges' error also passes into the formation energies of charged states, and of those with a shallow or localised carrier.", "The chemical potentials rest on energies at 0 K in r²SCAN, by our DFT code, of the elements, the host and any competing phases, each relaxed within its symmetry and searched for lower magnetic states in small cells. Those phases were picked from lists of known and predicted crystals by earlier calculations and learned potentials' estimates, so one may have been missed. Unmeasured cells that seem to be only the host with a little of the guest weren't counted."], "on HSE06": ["Our DFT code then relaxed the perfect cell and nine of the defect's structures in HSE06, on the same lattice. The perfect cell's atoms hardly moved. The valence-band top is the perfect cell's highest level, moved by HSE06's step from its k-point to the true top, and the gap of 3.4 eV is HSE06's by our DFT code.", "At each structure's end our DFT code searched for a lower electronic state, with the net spin free. The atoms were held in that search, so it can miss a state that is lower only once they have moved. For the states that count it found none more than 0.03 eV lower.", "At a charge of 0 the defect was also relaxed from the structure and spin that it has in DD-RSH-CAM, which gave no clearly lower state that it holds tightly.", "With r²SCAN, VASP also relaxed the states that are stable or nearly so in a larger supercell, of 128 atoms whose images lie 15.2 Å apart, and corrected them likewise. That changed their energies by +0.04 eV at +2, +0.08 eV at +1, +0.08 eV at 0 and −0.01 eV at −1. HSE06 wasn't run in that cell, and its energies at those charges are given the same changes. Any other charge takes the change of the nearest one that was repeated.", "As the Fermi level rises through the gap, the defect's charge goes from +2 to +1, then 0, then −1. (+2/+1) lies 0.51 eV above the valence-band top and 2.87 eV below the conduction-band bottom. (+1/0) lies 1.31 eV above the valence-band top and 2.07 eV below the conduction-band bottom. (0/−1) lies 2.15 eV above the valence-band top and 1.22 eV below the conduction-band bottom.", "Counting from the valence-band top, the study from r²SCAN's energies, in the same gap, has (+2/+1) at 0.69 eV; (+1/0) at 1.47 eV; (0/−1) at 2.20 eV.", "At a charge of 0, with two unpaired electrons and 73% of the atoms' spin on one Ru, it has 4 S at 2.30 to 2.38 Å, where Zn had 4 S at 2.33 Å. At a charge of +1, with one unpaired electron and 69% of the atoms' spin on one Ru, it has 4 S at 2.27 to 2.31 Å, where Zn had 4 S at 2.33 Å. At a charge of −1, with three unpaired electrons and 75% of the atoms' spin on one Ru, it has 4 S at 2.39 Å, where Zn had 4 S at 2.33 Å. At a charge of +2, it has 4 S at 2.24 Å, where Zn had 4 S at 2.33 Å.", "The defect's own relaxation in HSE06 gained 0.03 eV at +2, 0.02 eV at +1, 0.01 eV at 0, 0.01 eV at −1, 0.01 eV at −2, 0.02 eV at −3 and 0.02 eV at −4.", "At a charge of +1 the defect can capture an electron from the conduction-band bottom, which frees 2.07 eV. The atoms then move, by 2.9 amu^½ Å in mass-weighted distance, and give 0.44 eV to phonons, so the emission peaks at 1.63 eV. Of that relaxation, 0.12 eV is the correction for the cell's size, mostly for the ions' polarisation beyond it. The motion and its forces are only those within the cell. By the forces that set off that motion, the phonons' mean energy is 34 meV, and so the Huang–Rhys factor is 13. That makes the band 0.28 eV wide at half its height in the cold, and 0.38 eV at 300 K. The two states' parabolas cross 1.5 eV up, which is the classical barrier to capture without light. Any error in HSE06's gap passes into these energies. Stiff modes rule the phonons' mean energy, so the Huang–Rhys factor is a lower bound. This isn't the light of a transition within Ru's own d or f shells, which wasn't calculated. This hybrid's light, as it's calculated here, wasn't checked against measurement.", "Where Ru has a partly filled d or f shell, its levels are less sure, since its starting structures and spins come from semilocal functionals, and a hybrid too can misplace such a shell.", "HSE06 often makes so wide a gap too narrow, by a few tenths of an eV or, in the widest, by over 2 eV, so levels may lie further from one edge or both than is given, and one just inside the true gap may be missed."], "on DD-RSH-CAM": ["Our DFT code then relaxed the perfect cell and nine of the defect's structures in DD-RSH-CAM, on the same lattice. The perfect cell's atoms hardly moved. The valence-band top is the perfect cell's highest level, moved by DD-RSH-CAM's step from its k-point to the true top, and the gap of 4.1 eV is DD-RSH-CAM's by our DFT code. DD-RSH-CAM's share of exact exchange falls from 100% at short range to 18% at long range, which is the inverse of the crystal's electronic permittivity, and is half way between at 0.4 Å.", "At each structure's end our DFT code searched for a lower electronic state, with the net spin free. The atoms were held in that search, so it can miss a state that is lower only once they have moved. At a charge of 0 the state that counts is that search's, with four unpaired electrons, and lies 0.26 eV below the state with two unpaired electrons from which the search began, which is part of its gain on relaxing.", "At a charge of 0 the defect was also relaxed from the structure and spin that it has in HSE06, which gave no clearly lower state that it holds tightly.", "With r²SCAN, VASP also relaxed the states that are stable or nearly so in a larger supercell, of 128 atoms whose images lie 15.2 Å apart, and corrected them likewise. That changed their energies by +0.04 eV at +2, +0.08 eV at +1, +0.08 eV at 0 and −0.01 eV at −1. DD-RSH-CAM wasn't run in that cell, and its energies at those charges are given the same changes. Any other charge takes the change of the nearest one that was repeated.", "As the Fermi level rises through the gap, the defect's charge goes from +2 to +1, then 0, then −1. (+2/+1) lies 0.75 eV above the valence-band top and 3.34 eV below the conduction-band bottom. (+1/0) lies 1.33 eV above the valence-band top and 2.77 eV below the conduction-band bottom. (0/−1) lies 2.73 eV above the valence-band top and 1.37 eV below the conduction-band bottom.", "Counting from the valence-band top, the study from r²SCAN's energies, in HSE06's gap of 3.4 eV, has (+2/+1) at 0.69 eV; (+1/0) at 1.47 eV; (0/−1) at 2.20 eV. That puts (+2/+1) 2.69 eV, (+1/0) 1.91 eV and (0/−1) 1.17 eV below HSE06's conduction-band bottom.", "At a charge of 0, with four unpaired electrons and 78% of the atoms' spin on one Ru, it has 4 S at 2.41 Å, where Zn had 4 S at 2.33 Å. At a charge of +1, with one unpaired electron and 75% of the atoms' spin on one Ru, it has 4 S at 2.27 to 2.31 Å, where Zn had 4 S at 2.33 Å. At a charge of −1, with three unpaired electrons and 79% of the atoms' spin on one Ru, it has 4 S at 2.40 Å, where Zn had 4 S at 2.33 Å. At a charge of +2, it has 4 S at 2.23 Å, where Zn had 4 S at 2.33 Å.", "The defect's own relaxation in DD-RSH-CAM gained 0.06 eV at +2, 0.04 eV at +1, 0.27 eV at 0, 0.00 eV at −1, 0.02 eV at −2, 0.06 eV at −3 and 0.05 eV at −4.", "At a charge of −1 the defect can capture a hole from the valence-band top, which frees 2.73 eV. The atoms then move, by 1.4 amu^½ Å in mass-weighted distance, and give 0.26 eV to phonons, so the emission peaks at 2.47 eV. Of that relaxation, 0.14 eV is the correction for the cell's size, mostly for the ions' polarisation beyond it. The motion and its forces are only those within the cell. By the forces that set off that motion, the phonons' mean energy is 28 meV, and so the Huang–Rhys factor is 9.0. That makes the band 0.20 eV wide at half its height in the cold, and 0.28 eV at 300 K. The two states' parabolas cross 5.9 eV up, which is the classical barrier to capture without light. Any error in DD-RSH-CAM's gap passes into these energies. Stiff modes rule the phonons' mean energy, so the Huang–Rhys factor is a lower bound. This isn't the light of a transition within Ru's own d or f shells, which wasn't calculated. This hybrid's light, as it's calculated here, wasn't checked against measurement.", "Where Ru has a partly filled d or f shell, its levels are less sure, since its starting structures and spins come from semilocal functionals, and a hybrid too can misplace such a shell."]}, "run_times": ["HSE06 single point, with a search for lower states, in our DFT code, 2 runs (54 atoms): 117 to 453 s each on 8 vCPUs (AMD EPYC).", "HSE06 relaxation, with a search for lower states, in our DFT code, 11 runs (54 atoms): 139 to 1,954 s each on 8 vCPUs (AMD EPYC, Intel Xeon).", "HSE06 band edges of the host in our DFT code (2 atoms): 5 s on 16 vCPUs (AMD EPYC).", "DD-RSH-CAM single point, with a search for lower states, in our DFT code, 2 runs (54 atoms): 439 to 935 s each on 8 vCPUs (AMD EPYC, Intel Xeon).", "DD-RSH-CAM relaxation, with a search for lower states, in our DFT code, 10 runs (54 atoms): 151 to 2,100 s each on 8 vCPUs (AMD EPYC, Intel Xeon).", "DD-RSH-CAM band edges of the host in our DFT code (2 atoms): 7 s on 16 vCPUs (AMD EPYC).", "HSE06 single point of a reference in our DFT code, 2 runs (2 atoms): 20 to 35 s each on 8 vCPUs (AMD EPYC).", "r²SCAN single point, with a search for lower states, in our DFT code, 5 runs (54 atoms): 48 to 92 s each on 8 vCPUs (AMD EPYC, Intel Xeon).", "r²SCAN single point of a reference in our DFT code, 2 runs (2 atoms): 4 to 6 s each on 8 vCPUs (AMD EPYC).", "G₀W₀ of the host in our DFT code (2 atoms): 6 s on 16 vCPUs (AMD EPYC).", "G₀W₀ of a doped supercell in our DFT code (54 atoms): 51 s on 16 vCPUs (AMD EPYC)."]}